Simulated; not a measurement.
{"formula": "Ti8Al", "space_group": "I4/mmm", "property": "surface energy and work function", "of": {"face": "(1 0 0)", "termination": "3 Ti, with Ti2Al at 1.46 Å beneath it as cut"}, "method": {"name": "r²SCAN on a slab", "program": "dft"}, "notes": ["The cut breaks 45.6 Ti–Ti (2.88 to 2.93 Å) and 5.7 Ti–Al (2.93 Å) bonds per nm², for the two new faces together.", "The slab is bare and stoichiometric. A learned potential (PET-OMat) chose its cut and starting positions, from which r²SCAN relaxed it."], "caution": "Some of these results are doubtful; see the notes after them.", "values": {"surface_energy_J_per_m2": null, "work_function_eV": null}, "structure": {"cell": {"a": 8.779, "c": 3.995}, "sites": [["Ti", "8h", 0.3337, 0.3337, 0], ["Ti", "8i", 0.334, 0, 0], ["Al", "2a", 0, 0, 0]], "relaxed_in": "r²SCAN", "starting_structure": "a calculated one from the Alexandria database", "slab": {"atoms": 27, "thickness_A": 13.2, "surface_cell": {"a": 4.0, "b": 8.78, "gamma": 90.0}}}, "ground_state": {"method": "r²SCAN", "program": "dft", "energy_above_hull_meV_per_atom": 54, "magnetic_order": "antiferromagnetic", "kind_of_order_is_decided_in_this_method": false}, "notes_on_the_results": {"notes": ["Those differ slightly, which adds to the error of any difference between the runs, and can by itself fail a check.", "The slab, or the cell that it's set against, may not have kept the crystal's state of spins and orbitals. So its figures are unreliable, and none is given as a value.", "The remaining notes are on the crystal's structure and ground state.", "The magnetic order is undecided, since the lowest states are too close to rank with confidence. DFT often gives a metal weak moments that the real one lacks, so this one's may not be real."], "on_the_method": {"known_error": "None applies, since it gives no value."}}, "run_times": {"this_property": ["The learned potential PET-OMat, first guess at the structure, which DFT may not use (9 atoms): 11 s on 4 vCPUs (AMD EPYC).", "The learned potential PET-OMat, screening and relaxations of candidate slabs, 4 runs (at most 96 atoms): from 46 s (1 face) to 3.6 min (13 faces) on 16 vCPUs (AMD EPYC), summing to 6.2 min.", "r²SCAN relaxation in a fixed cell, 3 runs (spin-polarised, cell with vacuum): from 74 s (18 atoms, 60 k-points, 5 steps) to 10 min (54 atoms, 20 k-points, 7 steps) on 16 vCPUs (AMD EPYC), summing to 13 min.", "r²SCAN single point, 8 runs (spin-polarised): from 79 s (18 atoms, 196 k-points, cell with vacuum) to 8.8 min (54 atoms, 42 k-points, cell with vacuum) on 16 vCPUs, summing to 25 min.", "r²SCAN relaxation in a fixed cell, with its SCF unconverged (27 atoms, 36 k-points, spin-polarised, cell with vacuum): 7.9 min on 16 vCPUs (AMD EPYC).", "r²SCAN relaxation in a fixed cell (27 atoms, 36 k-points, spin-polarised, cell with vacuum, 4 steps): 30 min on 32 vCPUs (Intel Xeon).", "Together these used 30 vCPU-hours.", "These runs were for 4 cuts of its faces together."]}}